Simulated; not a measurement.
{"material": "IrSn on 3C-SiC(110)", "family": "contacts to silicon carbide", "design": {"semiconductor": "3C-SiC", "face": "(110)", "contact": "IrSn"}, "name": "IrSn on 3C-SiC(110)", "semiconductor": "3C-SiC", "semiconductor_face": "(110)", "contact": "IrSn", "contact_structure": "relaxed from COD 1522618", "contact_space_group": "P6_3/mmc", "spin": "none, so any magnetic order is left out", "terminating_element": null, "segregated_element": null, "method": "Periodic cells of alternating semiconductor and contact, each with two interfaces and its own orientation of the contact, which takes the strain. The learned potential PET-MAD chose each cell's endings and arrangement. Our DFT code then relaxed all but the semiconductor's middle in r²SCAN (PAW, 480 eV). A barrier joins r²SCAN's Fermi level to the bulk's HSE06 band edges through the electrostatic potential in that middle, with spin–orbit coupling in the valence edge. It and the interface energy are means of the cell's two interfaces. The interface energy is against the bulk semiconductor and the strained contact, whose strain energy is the learned potential's, at the chemical potentials given, which are in the middle of any range that is left free, and against the pure element for any added atoms. That with no reservoir has each cell at the potentials that favour it least, of those that the two crystals allow. A relaxation has settled once its forces are under 0.12 eV/Å and the next step promises under 0.03 eV, or once they are under 0.35 eV/Å and two steps have gained under 0.03 eV.", "check_against_measurements": {"summary": "This method failed its comparison with measurements on such contacts. Against 8 published barriers of cleanly laid or reacted contacts on bare 6H-SiC, it was 0.39 eV off (root mean square), and 0.18 eV too high on average. Seven more, on oxygen-covered 3C-SiC, were 0.71 eV too low. Over all 15, the difference between two contacts was 0.51 eV off, which is worse than the 0.41 eV of predicting none, and had the right sign in only 12 of 23 pairs that differ by 0.2 eV or more. Most compounds, and interface energies, are unchecked. The calculated gaps are 0.11 to 0.14 eV under the measured ones in Hara's thesis (Kyoto University). So these values are this method's, and aren't known to be a real contact's.", "properties": {}}, "notes": ["with one cell, the barrier is that of the arrangement found, and another search could give a different one", "every interface is clean and at 0 K; the search lets the outer 3 to 4 Å of each crystal mix, which for a reactive metal can take up most or all of the contact, as that may be only 11 Å thick", "the search is short and can miss the lowest arrangement, and the barriers have no image lowering or band bending", "the k-mesh is shifted to leave out the zone's centre, so states at a band's very edge aren't sampled; a negative barrier means that the Fermi level lies in the band, and its size is rough", "VASP supplied the band edges' small steps from the k-mesh to the true extrema, and the spin–orbit shift"], "electron_barrier_eV": 0.82, "hole_barrier_eV": 1.4, "hse06_band_gap_eV": 2.22, "interface_energy_J_per_m2": 1.53, "interface_energy_with_no_reservoir_J_per_m2": 1.94, "values_are": "means over the cells", "cells_without_a_result": 0, "barrier_standard_error_eV": 0.27, "barrier_standard_error_is": "from the 0.27 eV by which such a contact's cells usually scatter", "chemical_potentials_against_the_elements_eV": {"Si": -0.36, "C": -0.36, "Ir": -0.32, "Sn": -0.32}, "cells": [{"contact_face": "(10-10)", "contact_strains_percent": [-5.4, -5.5], "area_angstrom2": 40.2, "formula": "C38Ir15Si42Sn13", "electron_barrier_eV": 0.82, "hole_barrier_eV": 1.4, "interface_energy_J_per_m2": 1.53, "k_mesh": [6, 4, 1], "largest_force_eV_per_angstrom": 0.056, "relaxation_settled": true, "thickest_mixed_layer_angstrom": 0.0, "contact_atoms": 28, "contact_atoms_over_3.6_angstrom_from_the_semiconductors": 17, "structure_from_the_learned_potential": {"lattice_angstrom": [[3.079, 4.354, 0.0], [-6.157, 4.354, 0.0], [-0.292, 3.48, 34.32]], "species": ["Sn", "Sn", "Sn", "Sn", "Ir", "Ir", "Ir", "Si", "C", "Si", "Si", "Si", "Si", "Si", "C", "C", "C", "C", "C", "Si", "Si", "C", "Si", "Si", "C", "Si", "C", "Si", "C", "Si", "C", "Si", "C", "Si", "C", "Si", "C", "Si", "C", "Si", "C", "Si", "C", "Si", "C", "Si", "C", "Si", "C", "Si", "C", "Si", "C", "Si", "C", "Si", "C", "Si", "C", "Si", "C", "Si", "C", "Si", "C", "Si", "C", "Si", "C", "Si", "C", "Si", "C", "Si", "C", "C", "Si", "C", "C", "Si", "Si", "C", "Si", "C", "Si", "Si", "Si", "Ir", "Ir", "Sn", "Ir", "Ir", "Sn", "Sn", "Sn", "Sn", "Ir", "Ir", "Ir", "Ir", "Sn", "Sn", "Sn", "Sn", "Ir", "Ir", "Ir", "Ir"], "cartesian_positions_angstrom": [[-5.488, 4.52, -13.448], [-2.649, 2.234, -13.341], [-2.747, 5.589, -12.79], [0.412, 3.22, -12.274], [-1.301, 7.091, -11.261], [-4.668, 5.564, -10.91], [-1.505, 1.337, -10.783], [-3.099, 8.298, -10.171], [-1.56, 5.416, -9.917], [-0.067, 4.408, -9.906], [-3.02, 4.265, -9.923], [1.53, 2.14, -8.594], [-1.524, 2.179, -8.548], [-1.548, 6.524, -8.423], [0.014, 3.269, -8.449], [-3.093, 7.588, -8.441], [-3.073, 3.247, -8.375], [-1.535, 1.09, -6.968], [-4.623, 5.434, -6.975], [-0.007, -0.0, -6.949], [0.004, 4.358, -6.913], [-1.537, 5.437, -6.888], [-3.074, 4.361, -6.89], [-1.54, 6.535, -5.374], [-3.079, 3.263, -5.369], [-4.617, 6.527, -5.413], [-3.081, 7.623, -5.395], [-1.538, 2.176, -5.402], [0.004, 3.261, -5.387], [-3.079, 4.354, -3.848], [-1.539, 5.442, -3.848], [-6.157, 4.354, -3.848], [-4.618, 5.442, -3.848], [0.0, 4.354, -3.848], [-1.539, 1.088, -3.848], [-1.539, 6.531, -2.309], [-3.079, 3.265, -2.309], [-4.618, 6.531, -2.309], [-3.079, 7.619, -2.309], [-1.539, 2.177, -2.309], [0.0, 3.265, -2.309], [-3.079, 4.354, -0.77], [-1.539, 5.442, -0.77], [-6.157, 4.354, -0.77], [-4.618, 5.442, -0.77], [0.0, 4.354, -0.77], [-1.539, 1.088, -0.77], [-1.539, 6.531, 0.77], [-3.079, 3.265, 0.77], [-4.618, 6.531, 0.77], [-3.079, 7.619, 0.77], [-1.539, 2.177, 0.77], [0.0, 3.265, 0.77], [-3.079, 4.354, 2.309], [-1.539, 5.442, 2.309], [-6.157, 4.354, 2.309], [-4.618, 5.442, 2.309], [0.0, 4.354, 2.309], [-1.539, 1.088, 2.309], [-1.539, 6.531, 3.848], [-3.079, 3.265, 3.848], [-4.618, 6.531, 3.848], [-3.079, 7.619, 3.848], [-1.539, 2.177, 3.848], [0.0, 3.265, 3.848], [-3.072, 4.353, 5.399], [-1.536, 5.439, 5.361], [-6.162, 4.363, 5.38], [-4.614, 5.438, 5.374], [-0.001, 4.346, 5.412], [-1.545, 1.094, 5.416], [-1.536, 6.546, 6.875], [-3.084, 7.629, 6.896], [1.544, 2.181, 6.906], [0.004, 3.243, 6.958], [-3.075, 3.255, 6.959], [-1.543, 2.168, 6.998], [-1.495, 5.4, 8.299], [-4.619, 5.427, 8.397], [0.0, 0.008, 8.45], [-3.069, 4.376, 8.5], [1.513, 5.432, 8.562], [0.006, 4.291, 8.558], [-2.984, 7.543, 9.845], [-1.777, 6.183, 9.908], [-4.422, 6.378, 10.012], [-1.726, 1.906, 10.323], [-0.04, 3.332, 10.762], [-2.805, 4.288, 10.922], [-5.281, 4.042, 11.697], [-0.558, 5.935, 11.818], [-1.017, 1.128, 12.712], [0.259, 3.542, 13.376], [-2.596, 5.513, 13.434], [-2.929, 2.485, 14.21], [-5.929, 4.63, 14.896], [-1.948, 6.726, 15.875], [0.825, 4.761, 15.798], [-3.45, 4.577, 15.704], [-0.744, 2.604, 15.713], [-1.328, 4.574, 17.392], [-4.441, 6.824, 16.92], [-4.233, 3.657, 18.127], [-1.415, 1.365, 18.158], [-3.495, 7.78, 19.326], [-0.655, 5.844, 19.552], [-5.216, 5.844, 19.33], [-2.018, 3.498, 19.873]]}, "structure_relaxed_in_r2scan": {"lattice_angstrom": [[3.079, 4.354, 0.0], [-6.157, 4.354, 0.0], [-0.38, 3.545, 34.349]], "species": ["Sn", "Sn", "Sn", "Sn", "Ir", "Ir", "Ir", "Si", "C", "Si", "Si", "Si", "Si", "Si", "C", "C", "C", "C", "C", "Si", "Si", "C", "Si", "Si", "C", "Si", "C", "Si", "C", "Si", "C", "Si", "C", "Si", "C", "Si", "C", "Si", "C", "Si", "C", "Si", "C", "Si", "C", "Si", "C", "Si", "C", "Si", "C", "Si", "C", "Si", "C", "Si", "C", "Si", "C", "Si", "C", "Si", "C", "Si", "C", "Si", "C", "Si", "C", "Si", "C", "Si", "C", "Si", "C", "C", "Si", "C", "C", "Si", "Si", "C", "Si", "C", "Si", "Si", "Si", "Ir", "Ir", "Sn", "Ir", "Ir", "Sn", "Sn", "Sn", "Sn", "Ir", "Ir", "Ir", "Ir", "Sn", "Sn", "Sn", "Sn", "Ir", "Ir", "Ir", "Ir"], "cartesian_positions_angstrom": [[-5.487, 4.527, -13.463], [-2.622, 2.279, -13.342], [-2.74, 5.562, -12.767], [0.418, 3.225, -12.305], [-1.29, 7.085, -11.282], [-4.689, 5.571, -10.917], [-1.502, 1.335, -10.792], [-3.094, 8.295, -10.167], [-1.568, 5.41, -9.911], [-0.065, 4.416, -9.901], [-3.058, 4.283, -9.912], [1.535, 2.14, -8.578], [-1.528, 2.184, -8.537], [-1.547, 6.52, -8.419], [0.014, 3.264, -8.452], [-3.09, 7.589, -8.443], [-3.074, 3.248, -8.379], [-1.536, 1.09, -6.97], [-4.622, 5.434, -6.969], [-0.006, -0.002, -6.945], [0.004, 4.357, -6.912], [-1.538, 5.436, -6.886], [-3.077, 4.36, -6.885], [-1.542, 6.535, -5.371], [-3.08, 3.261, -5.368], [-4.618, 6.526, -5.409], [-3.082, 7.623, -5.394], [-1.538, 2.178, -5.401], [0.003, 3.261, -5.388], [-3.079, 4.354, -3.848], [-1.539, 5.442, -3.848], [-6.157, 4.354, -3.848], [-4.618, 5.442, -3.848], [0.0, 4.354, -3.848], [-1.539, 1.088, -3.848], [-1.539, 6.531, -2.309], [-3.079, 3.265, -2.309], [-4.618, 6.531, -2.309], [-3.079, 7.619, -2.309], [-1.539, 2.177, -2.309], [0.0, 3.265, -2.309], [-3.079, 4.354, -0.77], [-1.539, 5.442, -0.77], [-6.157, 4.354, -0.77], [-4.618, 5.442, -0.77], [0.0, 4.354, -0.77], [-1.539, 1.088, -0.77], [-1.539, 6.531, 0.77], [-3.079, 3.265, 0.77], [-4.618, 6.531, 0.77], [-3.079, 7.619, 0.77], [-1.539, 2.177, 0.77], [0.0, 3.265, 0.77], [-3.079, 4.354, 2.309], [-1.539, 5.442, 2.309], [-6.157, 4.354, 2.309], [-4.618, 5.442, 2.309], [0.0, 4.354, 2.309], [-1.539, 1.088, 2.309], [-1.539, 6.531, 3.848], [-3.079, 3.265, 3.848], [-4.618, 6.531, 3.848], [-3.079, 7.619, 3.848], [-1.539, 2.177, 3.848], [0.0, 3.265, 3.848], [-3.068, 4.354, 5.398], [-1.533, 5.439, 5.361], [-6.159, 4.36, 5.375], [-4.61, 5.432, 5.373], [0.004, 4.348, 5.407], [-1.54, 1.093, 5.414], [-1.528, 6.541, 6.87], [-3.079, 7.622, 6.892], [1.546, 2.175, 6.892], [0.015, 3.243, 6.955], [-3.068, 3.251, 6.969], [-1.53, 2.168, 6.987], [-1.486, 5.394, 8.296], [-4.612, 5.421, 8.403], [0.008, -0.003, 8.435], [-3.059, 4.369, 8.508], [1.53, 5.434, 8.556], [0.02, 4.3, 8.542], [-2.977, 7.526, 9.842], [-1.804, 6.14, 9.902], [-4.487, 6.468, 9.936], [-1.692, 1.909, 10.302], [-0.022, 3.379, 10.77], [-2.724, 4.198, 10.965], [-5.258, 4.101, 11.647], [-0.612, 5.933, 11.829], [-1.084, 1.114, 12.6], [0.225, 3.585, 13.402], [-2.64, 5.607, 13.478], [-2.946, 2.529, 14.218], [-6.024, 4.654, 14.854], [-1.975, 6.762, 15.906], [0.737, 4.854, 15.909], [-3.549, 4.642, 15.694], [-0.75, 2.656, 15.701], [-1.429, 4.606, 17.411], [-4.478, 6.87, 16.968], [-4.324, 3.736, 18.151], [-1.456, 1.482, 18.201], [-3.6, 7.884, 19.326], [-0.71, 5.896, 19.58], [-5.271, 5.9, 19.413], [-2.119, 3.612, 19.879]]}}], "notes_on_the_results": {"notes": ["the search could add or remove atoms at the chemical potentials given, as if from a reservoir, and the interface energy includes what that gained; had the two crystals been their only source, with pure elements left over, the same cells would give 1.94 J/m², or less if those elements reacted in turn"]}, "run_times": ["structure search with the learned potential PET-MAD (108 atoms): 951 s on 16 vCPUs (AMD EPYC).", "r²SCAN relaxation in our DFT code (108 atoms): 183 s on 16 vCPUs (Intel Xeon).", "r²SCAN single point in our DFT code (108 atoms): 329 s on 16 vCPUs (Intel Xeon)."]}